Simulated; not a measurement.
{"formula": "LaTiTaIr2", "space_group": "I-4m2", "property": "plasma frequency and Fermi velocity", "method": {"name": "r²SCAN", "program": "The DFT code and BoltzTraP2 26.3.1", "known_error": "In our tests on 28 metals, its plasma frequencies missed the measured ones by 13% in the median and were mostly too high, most of all in the magnets Fe and FeSn, at 1.7 and 2.6 times the measured."}, "notes": ["BoltzTraP2 interpolated the bands from 1224 irreducible k-points. The sums over the Fermi surface are at 300 K, without spin–orbit coupling. The plasma frequency is Drude's, unscreened. All electrons are taken to have one mean free path λ, which isn't calculated. Correlations that make electrons heavier are left out."], "values": {"plasma_frequency_eV": 3.94, "rms_fermi_velocity_1e5_m_per_s": 4.55, "resistivity_times_mean_free_path_1e-16_ohm_m2": 14.9, "lowest_plasma_frequency_eV": 2.82, "highest_plasma_frequency_eV": 4.39, "resistivity_times_mean_free_path_along_best_axis_1e-16_ohm_m2": 12.2, "resistivity_times_mean_free_path_along_worst_axis_1e-16_ohm_m2": 26.5}, "structure": {"cell": {"a": 4.399, "c": 10.656}, "sites": [["La", "2a", 0, 0, 0], ["Ti", "2c", 0, 0.5, 0.25], ["Ta", "2d", 0, 0.5, 0.75], ["Ir", "4e", 0, 0, 0.3742]], "relaxed_in": "r²SCAN", "starting_structure": "a calculated one from the Alexandria database"}, "ground_state": {"method": "r²SCAN", "program": "dft", "energy_above_hull_meV_per_atom": 0, "magnetic_order": "none"}, "notes_on_the_results": {"notes": ["The plasma frequency is 4.39 eV in the ab plane and 2.82 along c, with a root mean square of 3.94. On their own k-mesh, these sums have 0.59 states per eV and atom at the Fermi level.", "The resistivity times λ is 12.2 × 10⁻¹⁶ Ω m² in the ab plane and 26.5 along c, with a harmonic mean of 14.9."]}, "run_times": {"this_property": ["r²SCAN single point with band energies, 5 runs (5 atoms, 512 k-points): from 23 s (bands at 89 k-points) to 49 s (bands at 320 k-points) on 4 vCPUs (AMD EPYC), summing to 2.9 min.", "r²SCAN single point with band energies, 2 runs (5 atoms, 512 k-points): 11 s (bands at 444 k-points) and 23 s (bands at 1,224 k-points) on 16 vCPUs (AMD EPYC).", "BoltzTraP2, band interpolation and Boltzmann transport, 4 runs (5 atoms, 4 bands): from 4 s (89 irreducible k-points) to 11 s (1,224 irreducible k-points) on 4 vCPUs (Intel Xeon), summing to 23 s.", "Together these used 22 vCPU-minutes."]}}